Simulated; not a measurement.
{"formula": "BP", "crystal": "BP", "space_group": "F-43m", "property": "how much a point defect lowers the lattice thermal conductivity", "of": {"defect": "Zr on B's site", "site": "4a (0, 0, 0)", "charge": 1, "unpaired_electrons": 0, "guest's_distance_from_that_site_in_r²SCAN_Å": 0.88, "masses_amu": {"Zr": 91.2, "B": 10.8}, "1e20_per_cm3_as_percent_of_the_atoms": 0.12}, "series": ["Defects on B's site in BP, at a charge of +1, as scatterers of heat", "Zr on B's site in BP, at each charge, as a scatterer of heat", "Zr on B's site in different crystals, at a charge of +1, as a scatterer of heat"], "method": {"programs": "VASP 6.6.1 for the forces, phono3py 4.13 for three-phonon scattering and the Boltzmann equation, FourPhonon 1.3 for four-phonon scattering, and our own scripts for the sum over the three lowest branches, isotope scattering (by Tamura's formula), relaxations, force constants and T-matrix", "steps": ["The defect's spin and starting structure were taken from a separate search of ours in VASP, among several structures. By that search's energies in r²SCAN, set against HSE06's band edges, this is its stable charge for Fermi levels from 0 to 1.72 eV above the valence-band top, in a gap of 1.96 eV.", "It was relaxed in r²SCAN in supercells of 64 and 216 sites, and from r²SCAN's structure in HSE06 and in PBEsol in 64, each at that method's own lattice constants, in a uniform background charge. Since one k-point can distort a defect in the small supercell, r²SCAN relaxed it there with 4 symmetric ones, and the force that one alone then leaves was taken out of the other two methods' relaxations. Its distances and stretching constants are given for the large supercell in r²SCAN, and for the small one in the other two.", "In each of those, force constants were calculated for the guest and its first neighbours, and for any far-moved or spin-bearing atoms and their neighbours, by moves of ±0.02 Å, with symmetry used for equivalent atoms. In r²SCAN's small supercell that was done for the nearest 20 atoms, out to about the second neighbours, and every method takes the outer ones' part from there. HSE06 and PBEsol take the change from the small supercell to the large one from r²SCAN. Further out, to about 9 Å, the change in the force constants comes from the defect's strain and the pure crystal's third-order constants.", "Each phonon's rate of scattering is the T-matrix's, which holds to all orders for one defect in an endless crystal (after Mingo and others, 2010). It's averaged over the defect's orientations, multiplied by the concentration, and added to the phonon's other rates. A rate that is given for a frequency is a weighted mean over the phonons within about 12% of it, each scaled to it as the fourth power (or within about 20% and as the square, for the pure crystal's). So near a sharp resonance it can be far from the rate at that very frequency. Mass and bonds interfere, so their separate parts don't add up to the whole. A resonance here is a frequency at which one scattering channel's phase shift rises through an odd multiple of π/2, where that channel scatters as strongly as it can. It may be sharp or very broad, and is counted only if the shift goes on by at least 0.1π before it falls back. The shifts are found with the crystal's spectrum smoothed over about 0.2% of its highest frequency, so a resonance that needs a sharper feature of that spectrum, such as a flat band's edge, isn't counted. In 200 tests on coarser grids of frequencies and wavevectors, 96% gave the same result within 3%. In the others the lowest resonance moved by up to 60%, or was found on only one grid.", "The pure crystal was relaxed in each method, at 0 K and with no thermal expansion. HSE06's was relaxed in r²SCAN with the hybrid's change in the forces and stress added, as found in a supercell of 64 atoms.", "Its harmonic force constants come from moving each atom by ±0.02 Å, in r²SCAN in a supercell of 216 atoms. HSE06's and PBEsol's are those, plus the method's own difference from r²SCAN in 64 atoms. Each supercell has one k-point, away from Γ, and a cutoff of 420 eV. The dipoles' long-range part has VASP's Born charges in PBEsol, and the electronic permittivity in r²SCAN from our DFT code.", "Its third- and fourth-order constants were fitted to the forces in small, randomly shaken supercells, in r²SCAN and in PBEsol. HSE06 has no fit of its own. It takes r²SCAN's, with the third order multiplied by 1.04, the ratio of the two methods' cubic forces in one shaken supercell.", "The conductivity is the lattice's alone, with three-phonon, four-phonon and natural isotope scattering, and is a mean over directions unless one is named. Relaxation times were summed over a mesh of 29,791 wavevectors, except in the three lowest branches, which our own script summed over 6,000 distinct ones that crowd towards Γ. There the three- and four-phonon rates are interpolated, with the three-phonon ones near Γ calculated on meshes two and four times as fine. For longer waves than were calculated, both are taken to fall as the square of the frequency. What the full solution of the Boltzmann equation adds to the relaxation times' result was taken from a mesh of 9,261 wavevectors, and the tunnelling between branches was added."], "known_error": "This method missed our pass mark against measurements at 300 K. For 11 impurities that give few free carriers, r²SCAN's added thermal resistivity is typically off by a factor of 1.6, either way, where the mark was 1.5. The worst three are off by 2.5 to 3, and the conductivity itself typically by 22%. Of 21 pairs of their samples that differ clearly, 15 are in the right order. A twelfth impurity gave no result. It's much worse for dopants that give free carriers. For five in Si, 3C-SiC and GaN, the measured added resistivity is typically four times r²SCAN's, and can be far more, probably because the carriers' own scattering is left out. So these values aren't those of a crystal with that many free carriers. The change in the force constants is cut off beyond the nearest atoms, in every method alike. Against r²SCAN's own forces for a frozen sound wave, on ten dopants, that put the bonds' part of the scattering off by about 10% in the middle of the acoustic band, and by a typical factor of 1.5 (2.7 at worst) at the lowest frequencies tested, either way. Against published calculations of 12 defects, r²SCAN's added resistivity is within 40% for nine. For three shallow dopants it's about two to four times smaller than theirs, which we haven't explained."}, "results": {"r²SCAN": {"mean_conductivity_at_300_K_without_free_carriers_W_per_m_K": {"pure": 452, "1e17 per cm³": 444, "1e18 per cm³": 403, "1e19 per cm³": 277, "1e20 per cm³": 117, "1e21 per cm³": 38.2}, "defects_per_cm3_that_lower_it_by": {"a tenth": 9.1e+17, "half": 2e+19}, "with_1e20_defects_per_cm3": {"fall_at_300_K_percent": 74, "added_thermal_resistivity_at_300_K_m_K_per_kW": 6.4, "conductivity_at_300_K_with_part_of_the_scattering_W_per_m_K": {"the change of mass alone": 145, "the change of the bonds alone": 171}, "other_conductivities_W_per_m_K": {"at 200 K": {"pure": 903, "with_defects": 180}, "at 400 K": {"pure": 297, "with_defects": 91.4}, "at 600 K": {"pure": 177, "with_defects": 67.8}, "with boundaries that limit free paths to 20 nm, at 300 K": {"pure": 34.1, "with_defects": 23.6}, "with boundaries that limit free paths to 100 nm, at 300 K": {"pure": 105, "with_defects": 45.7}, "with boundaries that limit free paths to 1000 nm, at 300 K": {"pure": 272, "with_defects": 68.6}}, "below_which_half_of_the_heat_is_carried_by_relaxation_times_at_300_K": {"frequency_THz": {"pure": 5.7}, "free_path_nm": {"pure": 540}}, "mean_scattering_rates_of_phonons_at_300_K_per_ns": {"1.5 THz": {"by_the_defects": 0.44, "by_their_mass_alone": 0.27, "by_their_bonds_alone": 0.14, "in_the_pure_crystal": 2.3}, "2 THz": {"by_the_defects": 1.7, "by_their_mass_alone": 0.98, "by_their_bonds_alone": 0.45, "in_the_pure_crystal": 4.8}, "3 THz": {"by_the_defects": 19, "by_their_mass_alone": 8.0, "by_their_bonds_alone": 2.5, "in_the_pure_crystal": 7.2}, "4 THz": {"by_the_defects": 500, "by_their_mass_alone": 66, "by_their_bonds_alone": 9.3, "in_the_pure_crystal": 6.8}, "6 THz": {"by_the_defects": 120, "by_their_mass_alone": 200, "by_their_bonds_alone": 180, "in_the_pure_crystal": 15}, "8 THz": {"by_the_defects": 170, "by_their_mass_alone": 81, "by_their_bonds_alone": 160, "in_the_pure_crystal": 36}}}, "lowest_resonance": {"frequency_THz": 4.1}, "the_guest's_neighbours": [{"to": "3 P", "distance_Å": 2.33, "stretching_constant_eV_per_Å2": 17.3}, {"to": "3 B", "distance_Å": 2.6, "stretching_constant_eV_per_Å2": 2.6}, {"to": "1 P", "distance_Å": 2.73, "stretching_constant_eV_per_Å2": 4.7}], "B's_neighbours_in_the_pure_crystal": [{"to": "4 P", "distance_Å": 1.96, "stretching_constant_eV_per_Å2": 9.3}], "principal_stiffnesses_against_moving_that_atom_alone_eV_per_Å2": {"Zr": [10.6, 29.6, 29.6], "B in the pure crystal": [19.9, 19.9, 19.9]}}, "HSE06": {"mean_conductivity_at_300_K_without_free_carriers_W_per_m_K": {"pure": 513, "1e17 per cm³": 505, "1e18 per cm³": 458, "1e19 per cm³": 308, "1e20 per cm³": 125, "1e21 per cm³": 41.4}, "defects_per_cm3_that_lower_it_by": {"a tenth": 9.1e+17, "half": 1.8e+19}, "with_1e20_defects_per_cm3": {"fall_at_300_K_percent": 76, "added_thermal_resistivity_at_300_K_m_K_per_kW": 6.0, "conductivity_at_300_K_with_part_of_the_scattering_W_per_m_K": {"the change of mass alone": 158, "the change of the bonds alone": 182}, "other_conductivities_W_per_m_K": {"at 200 K": {"pure": 1010, "with_defects": 193}, "at 400 K": {"pure": 339, "with_defects": 98.4}, "at 600 K": {"pure": 202, "with_defects": 73.4}, "with boundaries that limit free paths to 20 nm, at 300 K": {"pure": 35.3, "with_defects": 24.2}, "with boundaries that limit free paths to 100 nm, at 300 K": {"pure": 112, "with_defects": 47.3}, "with boundaries that limit free paths to 1000 nm, at 300 K": {"pure": 305, "with_defects": 71.4}}, "below_which_half_of_the_heat_is_carried_by_relaxation_times_at_300_K": {"frequency_THz": {"pure": 5.9}, "free_path_nm": {"pure": 550}}, "mean_scattering_rates_of_phonons_at_300_K_per_ns": {"1.5 THz": {"by_the_defects": 0.43, "by_their_mass_alone": 0.26, "by_their_bonds_alone": 0.14, "in_the_pure_crystal": 2.2}, "2 THz": {"by_the_defects": 1.6, "by_their_mass_alone": 0.95, "by_their_bonds_alone": 0.46, "in_the_pure_crystal": 4.2}, "3 THz": {"by_the_defects": 18, "by_their_mass_alone": 7.8, "by_their_bonds_alone": 2.6, "in_the_pure_crystal": 6.2}, "4 THz": {"by_the_defects": 480, "by_their_mass_alone": 62, "by_their_bonds_alone": 9.6, "in_the_pure_crystal": 6.6}, "6 THz": {"by_the_defects": 130, "by_their_mass_alone": 200, "by_their_bonds_alone": 190, "in_the_pure_crystal": 12}, "8 THz": {"by_the_defects": 170, "by_their_mass_alone": 81, "by_their_bonds_alone": 160, "in_the_pure_crystal": 32}}}, "lowest_resonance": {"frequency_THz": 4.2}, "the_guest's_neighbours": [{"to": "3 P", "distance_Å": 2.32, "stretching_constant_eV_per_Å2": 18.0}, {"to": "3 B", "distance_Å": 2.57, "stretching_constant_eV_per_Å2": 3.0}, {"to": "1 P", "distance_Å": 2.73, "stretching_constant_eV_per_Å2": 4.8}], "B's_neighbours_in_the_pure_crystal": [{"to": "4 P", "distance_Å": 1.96, "stretching_constant_eV_per_Å2": 10.1}], "principal_stiffnesses_against_moving_that_atom_alone_eV_per_Å2": {"Zr": [11.1, 30.0, 30.0], "B in the pure crystal": [21.0, 21.0, 21.0]}}, "PBEsol": {"mean_conductivity_at_300_K_without_free_carriers_W_per_m_K": {"pure": 475, "1e17 per cm³": 467, "1e18 per cm³": 422, "1e19 per cm³": 283, "1e20 per cm³": 117, "1e21 per cm³": 39.1}, "defects_per_cm3_that_lower_it_by": {"a tenth": 8.6e+17, "half": 1.8e+19}, "with_1e20_defects_per_cm3": {"fall_at_300_K_percent": 75, "added_thermal_resistivity_at_300_K_m_K_per_kW": 6.5, "conductivity_at_300_K_with_part_of_the_scattering_W_per_m_K": {"the change of mass alone": 148, "the change of the bonds alone": 168}, "other_conductivities_W_per_m_K": {"at 200 K": {"pure": 938, "with_defects": 181}, "at 400 K": {"pure": 314, "with_defects": 91.2}, "at 600 K": {"pure": 187, "with_defects": 67.6}, "with boundaries that limit free paths to 20 nm, at 300 K": {"pure": 33.5, "with_defects": 23.1}, "with boundaries that limit free paths to 100 nm, at 300 K": {"pure": 104, "with_defects": 44.5}, "with boundaries that limit free paths to 1000 nm, at 300 K": {"pure": 280, "with_defects": 66.9}}, "below_which_half_of_the_heat_is_carried_by_relaxation_times_at_300_K": {"frequency_THz": {"pure": 5.5}, "free_path_nm": {"pure": 600}}, "mean_scattering_rates_of_phonons_at_300_K_per_ns": {"1.5 THz": {"by_the_defects": 0.51, "by_their_mass_alone": 0.3, "by_their_bonds_alone": 0.17, "in_the_pure_crystal": 2.5}, "2 THz": {"by_the_defects": 2.0, "by_their_mass_alone": 1.1, "by_their_bonds_alone": 0.56, "in_the_pure_crystal": 4.5}, "3 THz": {"by_the_defects": 27, "by_their_mass_alone": 9.7, "by_their_bonds_alone": 3.2, "in_the_pure_crystal": 5.9}, "4 THz": {"by_the_defects": 540, "by_their_mass_alone": 90, "by_their_bonds_alone": 13, "in_the_pure_crystal": 6.4}, "6 THz": {"by_the_defects": 150, "by_their_mass_alone": 140, "by_their_bonds_alone": 180, "in_the_pure_crystal": 13}, "8 THz": {"by_the_defects": 160, "by_their_mass_alone": 73, "by_their_bonds_alone": 150, "in_the_pure_crystal": 41}}}, "lowest_resonance": {"frequency_THz": 3.9}, "the_guest's_neighbours": [{"to": "3 P", "distance_Å": 2.33, "stretching_constant_eV_per_Å2": 16.6}, {"to": "3 B", "distance_Å": 2.55, "stretching_constant_eV_per_Å2": 3.1}, {"to": "1 P", "distance_Å": 2.73, "stretching_constant_eV_per_Å2": 4.2}], "B's_neighbours_in_the_pure_crystal": [{"to": "4 P", "distance_Å": 1.96, "stretching_constant_eV_per_Å2": 9.5}], "principal_stiffnesses_against_moving_that_atom_alone_eV_per_Å2": {"Zr": [10.7, 27.9, 27.9], "B in the pure crystal": [19.6, 19.6, 19.6]}}}, "agreement": "At 300 K, 1e20 of these defects per cm³ lower the mean conductivity by 74% in r²SCAN, 76% in HSE06 and 75% in PBEsol. So the methods agree closely on the added resistivity, whose largest value is 1.07 times the smallest. Beside that of the B that it replaces, the guest's mean stiffness is 17% higher in r²SCAN, 13% higher in HSE06 and 13% higher in PBEsol. In every method the changes of mass and of the bonds scatter about equally. The lowest resonance is at 4.1 THz in r²SCAN, 4.2 THz in HSE06 and 3.9 THz in PBEsol.", "structure": {"host": {"cell_in_Å": {"r²SCAN": {"a": 4.532}, "HSE06": {"a": 4.516}, "PBEsol": {"a": 4.521}}, "sites_in_r²SCAN": [["B", "4a", 0.0, 0.0, 0.0], ["P", "4c", 0.25, 0.25, 0.25]], "starting_structure": "a measured one from the Crystallography Open Database"}, "the_guest's_place_in_r²SCAN_as_fractions_of_the_cell": [0.888, 0.113, 0.112], "nearby_atoms_in_r²SCAN_in_Å_from_the_guest_with_x_along_a_and_y_in_the_plane_of_a_and_b": [["Zr", 0.0, 0.0, 0.0], ["P", 2.02, 0.82, 0.83], ["P", -0.83, 0.82, -2.02], ["P", -0.83, -2.02, 0.83], ["B", -1.8, 1.79, -0.56], ["B", -1.8, -0.57, 1.8], ["B", 0.56, 1.79, 1.8], ["P", 1.57, -1.58, -1.57], ["P", -2.9, 0.59, 0.6], ["P", -0.6, 2.9, 0.6], ["P", -0.6, 0.59, 2.9], ["B", 2.88, 1.85, -0.53], ["B", -1.85, -2.89, -0.53], ["B", -1.85, -0.54, -2.88], ["B", 0.53, 1.85, -2.88], ["B", 2.88, -0.54, 1.85], ["B", 0.53, -2.89, 1.85]]}, "notes": {"on all the methods": ["These values are for this defect alone, spread at random, with no clusters or precipitates. The higher concentrations may be far more than the crystal can dissolve.", "A charged defect comes with free carriers or with other defects that balance its charge, and their own scattering is left out, as is any heat that carriers conduct. For a shallow dopant, the free carriers can scatter more than the dopant does.", "In r²SCAN the guest has moved 0.9 Å off the site of the B that it replaces, so it isn't a plain substitution.", "Spin–orbit coupling is left out.", "In r²SCAN, the added resistivity at 1e20 per cm³ changes by 0.38% without the finest mesh of wavevectors, by relaxation times, and by 0.26% if the second neighbours' own force constants come from the strain alone.", "In the small supercell, one k-point leaves a force of up to 0.34 eV/Å in r²SCAN on the structure that was relaxed with several. So the defect feels its periodic images strongly there, and the other methods' differences from r²SCAN are less sure.", "The pure crystal's own force constants and scattering rates were calculated once beforehand, in 77 core-hours, which the runs below leave out.", "VASP prints its BRMIX warning once in a charged cell's first, rough run, since that starts from neutral atoms' density. That one is harmless."]}, "run_times": ["r²SCAN relaxation in VASP (64 atoms): 227 s on 32 vCPUs (AMD EPYC).", "r²SCAN relaxation in VASP, 2 runs (64 to 216 atoms): 32 to 452 s each on 16 vCPUs (AMD EPYC, Intel Xeon).", "r²SCAN force constants in VASP, 6 runs (64 to 216 atoms): 762 to 1,311 s each on 16 vCPUs (AMD EPYC).", "the change in the force constants, and the supercell's stability, 4 runs: 2 s each on 4 vCPUs (AMD EPYC, Intel Xeon).", "the T-matrix, and the Boltzmann equation in phono3py, 3 runs: 299 to 430 s each on 16 vCPUs (AMD EPYC, Intel Xeon).", "the scattering's phase shifts, for any resonances, 3 runs: 63 to 97 s each on 16 vCPUs (AMD EPYC, Intel Xeon).", "HSE06 relaxation in VASP (64 atoms): 217 s on 16 vCPUs (AMD EPYC).", "HSE06 force constants in VASP (64 atoms): 1,172 s on 16 vCPUs (Intel Xeon).", "PBEsol relaxation in VASP (64 atoms): 52 s on 16 vCPUs (Intel Xeon).", "PBEsol force constants in VASP (64 atoms): 163 s on 16 vCPUs (Intel Xeon)."]}